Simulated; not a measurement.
{"formula": "MgZn7Se8", "space_group": "F-43m", "property": "a dopant's or impurity's charge states, levels and formation energy", "of": {"defect": "Cd on Zn's site", "site": ["Zn", "4b", 0.5, 0.5, 0.5]}, "series": ["Guests on Zn's site in MgZn7Se8 (F-43m)", "Cd on Zn's site in different crystals"], "results": {"r²SCAN": {"method": {"name": "r²SCAN supercell at one k-point, searched from several starting structures in PBEsol, corrected for its size, and set against HSE06's band edges, with the energies of the states that are stable or nearly so from a larger supercell of 128 atoms", "program": "VASP 6.6.1 for the supercells and the alignment of the band edges, and our DFT code for the host's permittivities, gap in HSE06 and competing phases, with our own scripts for the search, the relaxations and the size correction", "known_error": "As it's run here, against 16 measured levels of s and p elements on a site (12 in Si or Ge), this method was 0.09 eV off on average, or 7% of the gap (34% at worst), where guessing mid-gap is 31% off. That passed our mark. It gave no value for 2 more. The tests of the method as it's run here weren't blind: the calculation, and our rules for which values count, were refined after results on those cases had been seen, though nothing was fitted to them. Formation energies were checked only for 8 interstitial 3d metals in Si, and were 0.43 eV (16%) from measured ones on average, and mostly too low.", "formation_energies": "They are VASP's, all raised by 0.01 eV, which is our DFT code's difference from it on single points at a charge of 0, each with its own elements. That is because VASP's PAW files here are lighter."}, "values": {"host_band_gap_in_HSE06_eV": 2.5, "stable_charges": [0], "transition_levels": [], "formation_energy_with_fermi_level_at_valence_band_top_eV": {"0": 0.07}, "formation_energy_with_fermi_level_in_mid_gap_eV": 0.07, "growth_for_these_energies": {"favours_the_defect": "most", "chemical_potentials_from_elements_at_0_K_eV": {"Cd": 0.0, "Zn": -0.17}, "in_equilibrium_with": ["the phases into which the crystal would decompose, in its place", "solid CdSe from the Materials Project", "solid ZnSe from the Materials Project"]}}, "bader_charges": {"method": "Bader's partition of r²SCAN's density in our DFT code, on VASP's structures and spins, in units of e. They are usually much smaller than formal charges.", "by_the_cell's_charge": {"0": {"guest": 0.8, "atom_that_it_replaces": 0.84, "nearest_neighbours": [{"element": "Se", "count": 4, "mean_charge": -0.84, "in_the_perfect_crystal": -0.84}]}}}, "second_code": {"method": "Our DFT code repeated the stable states in r²SCAN as single points on VASP's structures and spins, with its own PAW files and its own energies of the elements. It then searched each for a lower electronic state, with the spin free and the atoms held. The structures, the band edges, any change in a larger supercell and any hydrogen-like estimate are taken from the first calculation, so those aren't checked.", "formation_energy_from_the_elements_in_mid_gap": {"VASP_eV": 0.23, "dft_eV": 0.24, "difference_as_percent": 3.9}, "search_by_charge": {"0": "It found no state more than 0.05 eV lower."}}}, "HSE06": {"method": {"name": "HSE06 supercell at one k-point, with the atoms relaxed from where r²SCAN left them after a search in PBEsol, and corrected for its size, with r²SCAN's changes of energy in a larger supercell of 128 atoms", "program": "Our DFT code, after the semilocal runs in VASP 6.6.1, with our own scripts for the search, the relaxations and the size correction", "known_error": "As it's run here, against 18 measured levels of s and p elements on a site (13 in Si or Ge), this method was 0.08 eV off on average, or 9% of the gap (36% at worst), and mostly too high, where guessing mid-gap is 32% off. That passed our mark. The tests of the method as it's run here weren't blind: the calculation, and our rules for which values count, were refined after results on those cases had been seen, though nothing was fitted to them."}, "values": {"host_band_gap_eV": 2.5, "stable_charges": [0], "transition_levels": []}}, "DD-RSH-CAM": {"method": {"name": "DD-RSH-CAM supercell at one k-point, with the atoms relaxed from where r²SCAN left them after a search in PBEsol, and corrected for its size, with r²SCAN's changes of energy in a larger supercell of 128 atoms", "program": "Our DFT code, after the semilocal runs in VASP 6.6.1, with our own scripts for the search, the relaxations and the size correction", "known_error": "As it's run here, against 16 measured levels of s and p elements on a site (13 in Si or Ge), this method was 0.10 eV off on average, or 10% of the gap (42% at worst), and mostly too high, where guessing mid-gap is 31% off. That passed our mark. It gave no value for 2 more. The tests of the method as it's run here weren't blind: the calculation, and our rules for which values count, were refined after results on those cases had been seen, though nothing was fitted to them."}, "values": {"host_band_gap_eV": 3.2, "stable_charges": [0], "transition_levels": []}}}, "agreement": "The functionals r²SCAN, HSE06 and DD-RSH-CAM agree that this defect stays neutral, with no donor or acceptor level. These results aren't independent: the hybrids start from r²SCAN's structures and spins, or from each other's, and try no other charge, and r²SCAN takes HSE06's band edges.", "formation_energy_from_the_elements_in_mid_gap": {"about": "The guest comes from its element at 0 K, and any atom that it replaces returns to its own, so no compound limits their chemical potentials. The Fermi level is in the middle of HSE06's gap, and each method has its own lowest charge there. The elements have r²SCAN's structures and magnetic orders in each method, but for weak moments and moves worth under 0.05 eV, and any change that r²SCAN found in a larger supercell is added in each. Unless it's noted otherwise, the r²SCAN and rev-vdW-DF2 values are VASP's, shifted by our DFT code's difference from it on single points in r²SCAN. The HSE06 value comes from the same code and supercells as its levels, with no dispersion forces. The rev-vdW-DF2 value comes from single points in VASP on r²SCAN's structures and spins, at each charge within 0.5 eV of the lowest in r²SCAN. HSE06's and rev-vdW-DF2's formation energies haven't been checked against measurements.", "r²SCAN": {"program": "VASP, shifted towards our DFT code", "charge": 0, "energy_eV": 0.24}, "HSE06": {"program": "our DFT code", "charge": 0, "energy_eV": 0.37, "by_charge_with_fermi_level_at_valence_band_top_eV": {"0": 0.37}}, "rev-vdW-DF2": {"program": "VASP, shifted towards our DFT code", "charge": 0, "energy_eV": 0.37}, "agreement": {"on_the_sign": "they agree", "spread_eV": 0.13, "spread_as_percent_of_the_mean_size": 40}}, "explaining_quantities": {"about": "These are for the first supercell, and the charges that came out stable, except those whose energy is only an estimate. Each functional relaxes from the last one's structure, and stops once it's predicted to gain under 8 meV more (16 in r²SCAN, after its first step), so distances may be a few hundredths of an Å off its own minimum, or still the last one's. One k-point can split bonds that should be equal, by as much as 6% for a soft centre in a narrow gap, and so a splitting of that size doesn't show a real distortion. A guest's move off its site may be false too. Orbitals are Kohn–Sham ones at the supercell's one k-point, which misses the band edges, and count from that functional's own valence-band top with no correction for the cell's charge, so they aren't transition levels. The nearest atoms needn't all be bonded.", "host_band_edges_on_r²SCAN's_structure_with_the_mean_potentials_aligned": {"r²SCAN": {"valence_band_top_eV": 0.0, "conduction_band_bottom_eV": 1.95}, "HSE06": {"valence_band_top_eV": -0.34, "conduction_band_bottom_eV": 2.16}}, "host_static_permittivity_in_r²SCAN_principal_values": [9.2, 9.2, 9.2], "r²SCAN": {"moments_and_shares": "within VASP's atomic spheres", "nearest_atoms_of_the_replaced_atom_Å": {"Se": [2.47, 2.47, 2.47, 2.47]}, "by_charge": {"0": {"no_atom_moved_in_this_functional": true, "nearest_atoms_Å": {"Se": [2.61, 2.62, 2.62, 2.63]}, "guest_off_its_site_Å": 0.02, "largest_move_of_a_host_atom_Å": 0.17, "the_cell's_moment_μB": 0, "highest_filled_orbital": {"eV": -0.1, "percent_on_the_guest": 1}, "lowest_empty_orbital": {"eV": 2.8, "percent_on_the_guest": 2}}}}, "HSE06": {"moments_and_shares": "Hirshfeld's and Voronoi's, in our DFT code", "nearest_atoms_of_the_replaced_atom_Å": {"Se": [2.47, 2.47, 2.47, 2.47]}, "by_charge": {"0": {"no_atom_moved_in_this_functional": true, "nearest_atoms_Å": {"Se": [2.61, 2.62, 2.62, 2.63]}, "guest_off_its_site_Å": 0.02, "largest_move_of_a_host_atom_Å": 0.17, "the_cell's_moment_μB": 0, "highest_filled_orbital": {"eV": -0.11, "percent_on_the_guest": 1}, "lowest_empty_orbital": {"eV": 3.37, "percent_on_the_guest": 3}}}}, "DD-RSH-CAM": {"moments_and_shares": "Hirshfeld's and Voronoi's, in our DFT code", "nearest_atoms_of_the_replaced_atom_Å": {"Se": [2.47, 2.47, 2.47, 2.47]}, "by_charge": {"0": {"nearest_atoms_Å": {"Se": [2.59, 2.6, 2.6, 2.6]}, "guest_off_its_site_Å": 0.02, "largest_move_of_a_host_atom_Å": 0.14, "the_cell's_moment_μB": 0, "highest_filled_orbital": {"eV": -0.12, "percent_on_the_guest": 1}, "lowest_empty_orbital": {"eV": 4.06, "percent_on_the_guest": 3}}}}}, "structure": {"host": {"relaxed_in": "r²SCAN", "relaxed_by": "our DFT code", "cell": {"a": 11.404}, "sites": [["Mg", "4a", 0, 0, 0], ["Zn", "4b", 0.5, 0.5, 0.5], ["Zn", "24g", 0.0001, 0.25, 0.25], ["Se", "16e", 0.128, 0.128, 0.128], ["Se", "16e", 0.6251, 0.6251, 0.6251]], "starting_structure": "an ordered model of a disordered alloy, made by putting other elements into a structure from the Materials Project or the Crystallography Open Database and relaxing it with the learned potential PET-OMat"}, "defect_in_r²SCAN": {"supercell_vectors_Å": [[0.0, 11.404, 0.0], [-11.404, 0.0, 0.0], [0.0, 0.0, 11.404]], "the_16_nearest_atoms_from_the_guest_by_charge_Å": {"0": [["Se", -1.51, -1.51, 1.51], ["Se", -1.49, 1.53, -1.52], ["Se", 1.53, -1.49, -1.53], ["Se", 1.53, 1.52, 1.5], ["Zn", -2.87, -2.87, -0.02], ["Zn", -2.87, 0.02, 2.87], ["Zn", 0.02, -2.87, 2.88], ["Zn", 0.01, -2.86, -2.89], ["Zn", -2.86, 0.01, -2.89], ["Zn", 0.01, 2.89, 2.87], ["Zn", 2.89, -2.86, -0.01], ["Zn", -2.86, 2.9, -0.01], ["Zn", 2.89, 0.01, 2.87], ["Zn", 0.02, 2.89, -2.89], ["Zn", 2.89, 0.02, -2.89], ["Zn", 2.89, 2.89, -0.01]]}}}, "notes": {"on all the methods": ["Charges from +2 to −2 were calculated, in a supercell of 64 atoms whose images lie 11.4 Å apart. There, at one mean-value k-point, away from Γ, VASP relaxed 39 defect structures with PBEsol, and then, with r²SCAN, the best at each charge that the defect held. A relaxation stops, often at its first step in the second functional, once it is predicted to gain under 4 meV more in the first or 8 meV in the second (16 after its first step), and that gain is counted. One that runs out of steps may have up to 50 meV left. The size correction (after Kumagai and Oba) uses a static permittivity of 9.2. Of the structures in PBEsol, 4 began from random distortions on the reported site, at a charge of 0. Where PBEsol left other forms near the best there, the lowest few were relaxed in r²SCAN too. Last, one in PBEsol began from the best structure of a nearby charge. That stage found no clearly lower state that is counted. Each of two sites of Zn had its own search through the charges. The numbers here are for the site Zn1, on which the defect costs least in r²SCAN, to within 0.1 eV, in mid-gap.", "The levels on the other site are only for information, and are from r²SCAN's energies in the first supercell, counted from HSE06's valence-band top. On Zn2 it costs 0.05 eV more in mid-gap, and has no level in the gap.", "An electron that might trap itself beside it wasn't sought.", "Only the nearest neighbours are listed, so longer bonds may be left out.", "An element's sites are numbered in the order in which the structure lists them.", "Every value leaves out spin–orbit coupling, which in r²SCAN narrows the host's gap by 0.12 eV (6%).", "The host was relaxed with its symmetry kept. On a coarser k-mesh that both codes took, VASP's gap with the supercell's PAW files differs from our DFT code's in HSE06 by −0.019 eV (−0.7%), and in DD-RSH-CAM by −0.023 eV (−0.7%).", "DD-RSH-CAM's share of exact exchange comes from the electronic permittivity in r²SCAN, and wasn't made self-consistent. Fitted to the screening in the random-phase approximation on r²SCAN's bands, its inverse range is 1.22 Å⁻¹.", "The search can still miss a lower structure. In 91 settled defects of a random sample, twelve further random starting structures at each charge that they held lowered the least energy at some Fermi level by over 0.1 eV in 11, in r²SCAN's first supercell. The median of those falls was 0.4 eV (17% of the gap), and the largest 1.9 eV. Counting unstable charges too, 27 of 424 states fell by over 0.1 eV. This record's values include no such further random structures.", "To scale any error here, 0.1 eV is 4% of this crystal's gap in HSE06. The tests and other runs of ours that the methods' notes cite mostly used earlier builds of the programs."], "on r²SCAN": ["Aligned by the mean electrostatic potential, HSE06's valence-band top lies 0.34 eV below r²SCAN's, and its conduction-band bottom 0.20 eV above r²SCAN's, whose gap is 1.95 eV with the supercell's settings. Unless it is said below, a deep level stays put while those edges move, so its depth changes by that edge's shift.", "With r²SCAN, VASP also relaxed the states that are stable or nearly so in a larger supercell, of 128 atoms whose images lie 16.1 Å apart, and corrected them likewise. That changed their energies by +0.02 eV at 0. The results include those changes, while the structures are the first cell's. Any other charge takes the change of the nearest one that was repeated. Counting from the valence-band top, the first cell alone gave no level in the gap.", "The defect is neutral at every Fermi level, with no level in the gap.", "At a charge of 0, it has 4 Se at 2.62 Å, where Zn had 4 Se at 2.47 Å.", "These energies put the crystal 8 meV per atom above its competing phases of other formulas, which is within the functional's error, so it is taken as level with them, which narrows the chemical potentials' range or fixes them.", "With the Fermi level at the valence-band top, the formation energy is 1.08 eV at a charge of +2. By these runs that charge is never stable, and in a larger cell the defect may not keep it.", "HSE06 often makes so wide a gap too narrow, by a few tenths of an eV or, in the widest, by over 2 eV, so levels may lie further from one edge or both than is given, and one just inside the true gap may be missed. The edges' error also passes into the formation energies of charged states, and of those with a shallow or localised carrier.", "The chemical potentials rest on energies at 0 K in r²SCAN, by our DFT code, of the elements, the host and any competing phases, each relaxed within its symmetry and searched for lower magnetic states in small cells. Those phases were picked from lists of known and predicted crystals by earlier calculations and learned potentials' estimates, so one may have been missed. Unmeasured cells that seem to be only the host with a little of the guest weren't counted.", "The formation energy depends only on the difference between the two chemical potentials, and other pairs may give the same."], "on HSE06": ["Our DFT code then relaxed the perfect cell and two of the defect's structures in HSE06, on the same lattice. The perfect cell's atoms hardly moved. The valence-band top and the gap of 2.50 eV are HSE06's by our DFT code for the crystal's own cell, whose atoms were relaxed likewise, but on a k-mesh and with its symmetry kept. That hardly changed the gap.", "At each structure's end our DFT code searched for a lower electronic state, with the net spin free. The atoms were held in that search, so it can miss a state that is lower only once they have moved. For the states that count it found none more than 0.03 eV lower.", "With r²SCAN, VASP also relaxed the states that are stable or nearly so in a larger supercell, of 128 atoms whose images lie 16.1 Å apart, and corrected them likewise. That changed their energies by +0.02 eV at 0. HSE06 wasn't run in that cell, and its energies at those charges are given the same changes. Any other charge takes the change of the nearest one that was repeated.", "The defect is neutral at every Fermi level, with no level found in the gap. No positive state was found to be stable in the gap (though the crossing (+2/0) lies only 0.45 eV inside the valence band). No negative state was found to be stable in the gap.", "Counting from the valence-band top, the study from r²SCAN's energies, in the same gap, has no level in the gap.", "At a charge of 0, it has 4 Se at 2.62 Å, where Zn had 4 Se at 2.47 Å.", "The defect's own relaxation in HSE06 gained 0.02 eV at +2 and 0.00 eV at 0.", "HSE06 often makes so wide a gap too narrow, by a few tenths of an eV or, in the widest, by over 2 eV, so levels may lie further from one edge or both than is given, and one just inside the true gap may be missed."], "on DD-RSH-CAM": ["Our DFT code then relaxed the perfect cell and two of the defect's structures in DD-RSH-CAM, on the same lattice. The perfect cell's atoms moved by up to 0.01 Å, which gained 0.02 eV, and the defect's structures were given the same moves beforehand. The valence-band top and the gap of 3.20 eV are DD-RSH-CAM's by our DFT code for the crystal's own cell, whose atoms were relaxed likewise, but on a k-mesh and with its symmetry kept. That hardly changed the gap. DD-RSH-CAM's share of exact exchange falls from 100% at short range to 16% at long range, which is the inverse of the crystal's electronic permittivity, and is half way between at 0.4 Å.", "At each structure's end our DFT code searched for a lower electronic state, with the net spin free. The atoms were held in that search, so it can miss a state that is lower only once they have moved. For the states that count it found none more than 0.03 eV lower.", "With r²SCAN, VASP also relaxed the states that are stable or nearly so in a larger supercell, of 128 atoms whose images lie 16.1 Å apart, and corrected them likewise. That changed their energies by +0.02 eV at 0. DD-RSH-CAM wasn't run in that cell, and its energies at those charges are given the same changes. Any other charge takes the change of the nearest one that was repeated.", "The defect is neutral at every Fermi level, with no level found in the gap. No positive state was found to be stable in the gap (though the crossing (+2/0) lies only 0.19 eV inside the valence band). No negative state was found to be stable in the gap.", "Counting from the valence-band top, the study from r²SCAN's energies, in HSE06's gap of 2.5 eV, has no level in the gap.", "At a charge of 0, it has 4 Se at 2.60 Å, where Zn had 4 Se at 2.47 Å.", "At a charge of +2 it can rearrange, but the best such structure that was found misses being stable by 0.38 eV where it comes nearest: it has 4 Se at 2.50 to 2.74 Å, where Zn had 4 Se at 2.47 Å, and lies 0.7 Å off the site, and 2 Se atoms have moved 0.9 Å off their sites, and two Se have formed a bond of 2.41 Å.", "The defect's own relaxation in DD-RSH-CAM gained 0.03 eV at +2 and 0.00 eV at 0."]}, "run_times": ["HSE06 single point, with a search for lower states, in our DFT code (64 atoms): 235 s on 8 vCPUs (AMD EPYC).", "HSE06 relaxation, with a search for lower states, in our DFT code, 3 runs (64 atoms): 91 to 1,033 s each on 8 vCPUs (AMD EPYC, Intel Xeon).", "HSE06 band edges of the host in our DFT code (16 atoms): 20 s on 16 vCPUs (AMD EPYC).", "HSE06 relaxation of the host's own cell in our DFT code (16 atoms): 105 s on 8 vCPUs (Intel Xeon).", "HSE06 band edges of the host in our DFT code (16 atoms): 64 s on 8 vCPUs (AMD EPYC).", "DD-RSH-CAM single point, with a search for lower states, in our DFT code (64 atoms): 280 s on 8 vCPUs (AMD EPYC).", "DD-RSH-CAM relaxation, with a search for lower states, in our DFT code, 3 runs (64 atoms): 210 to 1,166 s each on 8 vCPUs (AMD EPYC, Intel Xeon).", "DD-RSH-CAM band edges of the host in our DFT code (16 atoms): 48 s on 16 vCPUs (AMD EPYC).", "DD-RSH-CAM relaxation of the host's own cell in our DFT code (16 atoms): 224 s on 8 vCPUs (Intel Xeon).", "DD-RSH-CAM band edges of the host in our DFT code (16 atoms): 260 s on 8 vCPUs (Intel Xeon).", "HSE06 single point of a reference in our DFT code, 2 runs (2 atoms): 15 to 17 s each on 8 vCPUs (AMD EPYC).", "r²SCAN single point, with a search for lower states, in our DFT code, 2 runs (64 atoms): 56 to 57 s each on 8 vCPUs (AMD EPYC).", "r²SCAN single point of a reference in our DFT code, 2 runs (2 atoms): 4 to 8 s each on 8 vCPUs (AMD EPYC, Intel Xeon)."]}